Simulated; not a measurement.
{"formula": "K2AgVS4", "space_group": "Fddd", "property": "band gap", "method": {"name": "HSE06, without phonons or spin–orbit coupling, but for the values that name the coupling", "program": "dft", "known_error": "In our tests on nine compounds of Cu with an early transition metal, HSE06 was usually too wide, by 0.3 eV on average, and in two such oxides of Ag it was within 0.25."}, "notes": ["HSE06's band edges were sought on its k-mesh, at points where the ground state's bands lie at or near their edges, and where its own levels pointed to a narrower gap. So a place that symmetry doesn't fix is usually taken from those bands, and is only rough.", "Coordinates of k are in the reciprocal axes of the conventional cell."], "values": {"band_gap_eV": 2.32, "gap_type": "indirect", "valence_top_at": "near k = (0.49, 0, 0)", "conduction_bottom_at": "Γ", "least_direct_gap_eV": 2.4, "least_direct_gap_at": "near k = (0.49, 0, 0)", "band_gap_with_spin_orbit_eV": 2.31}, "structure": {"origin_choice": 2, "cell": {"a": 5.765, "b": 12.811, "c": 21.943}, "sites": [["K", "16g", 0.125, 0.125, 0.443], ["Ag", "8a", 0.125, 0.125, 0.125], ["V", "8b", 0.125, 0.125, 0.625], ["S", "32h", 0.0787, 0.2733, 0.9332]], "relaxed_in": "r²SCAN+rVV10", "starting_structure": "a measured one from the Crystallography Open Database"}, "ground_state": {"method": "r²SCAN+rVV10", "program": "dft", "energy_above_hull_meV_per_atom": 0, "band_gap_eV": 1.53, "magnetic_order": "none"}, "notes_on_the_results": {"notes": ["The gap with spin–orbit coupling is HSE06's, less the 0.01 eV that the coupling takes from the gap in r²SCAN on this structure."]}, "run_times": {"this_property": ["HSE06 single point with band energies (16 atoms, 45 k-points, bands at 5 k-points): 40 s on 16 vCPUs (AMD EPYC).", "r²SCAN single point, 2 runs (16 atoms): 11 s (32 k-points) and 20 s (120 k-points) on 4 vCPUs (AMD EPYC).", "r²SCAN single point with band energies (16 atoms, 32 k-points, bands at 43 k-points): 10 s on 16 vCPUs (AMD EPYC).", "r²SCAN single point with band energies, 2 runs (16 atoms, 32 k-points): 15 s (bands at 26 k-points) and 16 s (bands at 28 k-points) on 4 vCPUs (AMD EPYC).", "r²SCAN+SOC single point with band energies (16 atoms, 32 k-points, with a search for the band edges over many further k-points): 15 s on 16 vCPUs (AMD EPYC).", "Together these used 21 vCPU-minutes.", "Of these, the runs added for a study of the band edges with spin–orbit coupling (methods run: r²SCAN, r²SCAN+SOC) used 11 vCPU-minutes.", "A calculation may also rest on runs that weren't added for it."]}}